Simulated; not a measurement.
{"formula": "Mg5In5Ga2", "space_group": "C2/m", "property": "orbital make-up of the electronic states", "method": {"name": "r²SCAN, with Löwdin's projections of the states", "program": "our DFT code", "known_error": "In our tests on 61 crystals, our DFT code and VASP agreed within 0.05 eV on a centre and 1 point on a share nine times in ten, but another choice of orbitals often changes a share by 10 to 60% of itself, and typically moves a centre by 0.1 eV, or by 0.3 for an early metal's d and 0.7 for a metal's p."}, "notes": ["Our DFT code projects the states on free atoms' orbitals, made orthogonal by Löwdin's method, and our own script averages over energy, so counts and shares are approximate.", "A shell's centre is the mean energy of the middle 80% of its filled states, over all its element's atoms, and its marks are the means around their 10% and 90% points. Its count includes its share of the bonds, so a formally empty shell has one too.", "Energies are from the Fermi level, and states are counted down to −17 eV. A shell may have gaps between its marks, so its centre is a mean and needn't be a level. Weight in a distant band can pull a mark far out, and the centre too.", "Densities of states are of both spins, and are converged to about 5%, except beside narrow peaks and in dips. Those at the Fermi level are averaged over about 0.1 eV, so beside a steep edge they take in its tail.", "The rest of the states lies in shells that aren't named, such as most elements' outer s, or in no orbital, as between the atoms. Most metals' empty p shells aren't projected on, so their neighbours' counts and shares take in part of that weight.", "These states are calculated without spin–orbit coupling, which would split In 5p."], "values": {"filled_shells": {"In 5s": {"electrons_per_atom": 1.4, "centre_eV": -5.26, "lower_mark_eV": -8.6, "upper_mark_eV": -1.2}, "In 5p": {"electrons_per_atom": 2.5, "centre_eV": -3.26, "lower_mark_eV": -7.2, "upper_mark_eV": -0.6}, "Ga 4s": {"electrons_per_atom": 1.5, "centre_eV": -5.48, "lower_mark_eV": -9.1, "upper_mark_eV": -1.2}, "Ga 4p": {"electrons_per_atom": 2.3, "centre_eV": -3.33, "lower_mark_eV": -7.6, "upper_mark_eV": -0.6}}, "states_at_the_fermi_level_per_eV_per_atom": 0.38, "mean_states_per_eV_per_atom_in_ranges_from_the_fermi_level": {"−1.5 to 0 eV": 0.37, "−0.3 to 0 eV": 0.36, "0 to 0.3 eV": 0.36, "0 to 1.5 eV": 0.39}, "shares_at_the_fermi_level_percent": {"In 5p": 44, "Ga 4p": 16, "In 5s": 13, "Ga 4s": 6, "the rest": 21}, "states_at_the_fermi_level_per_eV_per_atom_of_its_element": {"In 5s": 0.12, "In 5p": 0.4, "Ga 4s": 0.13, "Ga 4p": 0.36}}, "structure": {"cell": {"a": 13.802, "b": 4.414, "c": 9.805, "beta": 117.71}, "sites": [["Mg", "2a", 0, 0, 0], ["Mg", "4i", 0.0813, 0, 0.7425], ["Mg", "4i", 0.2522, 0, 0.2667], ["In", "2d", 0, 0.5, 0.5], ["In", "4i", 0.331, 0, 0.9986], ["In", "4i", 0.4111, 0, 0.7411], ["Ga", "4i", 0.1647, 0, 0.5005]], "relaxed_in": "r²SCAN", "starting_structure": "a calculated one from the Alexandria database"}, "ground_state": {"method": "r²SCAN", "program": "our DFT code", "energy_above_hull_meV_per_atom": 62, "magnetic_order": "none"}, "notes_on_the_results": {"notes": ["Within 1.5 eV of the Fermi level the density of states, per eV and atom and averaged over about 0.1 eV, is highest (0.43) at +1.35 eV. Within 1.5 eV of the Fermi level it is lowest (0.35) at −0.20 eV."]}, "run_times": {"this_property": ["Our DFT code, r²SCAN single point with density of states (12 atoms, 9×9×9 k-mesh, 17×17×17 k-mesh for the density of states): 2.3 min on 16 vCPUs (AMD EPYC)."]}}